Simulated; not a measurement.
{"formula": "Ti5In", "space_group": "P-62m", "property": "optical response and colour of a metal", "method": {"name": "r²SCAN", "program": "dft", "known_error": "In our tests on 21 metals, its reflectance near 633 nm missed the measured one by 4 percentage points in the median, but by 19 to 28 in copper, TiN and AuAl₂, and in an earlier test by 38 in VN."}, "notes": ["The spectrum is that of independent particles, without local fields or spin–orbit coupling. The free electrons' damping isn't calculated, but taken as 0.1 eV. The transitions between bands are smeared by 0.1 eV, and their lifetimes, which would smooth peaks and dips, are left out.", "A reflectance is a flat surface's at normal incidence, and the colour is that of its mirror reflection in daylight. They and ε are means over polarisations. The film is free-standing and has that mean ε, and the sunlight is AM1.5G. The sphere is far smaller than the wavelength, and a value for a range is a mean over photon energy. The dip is the lowest clear local minimum from 390 to 750 nm, and its place is only rough.", "These are the figures of the magnetic order that is given, and can change much with that order. The plasma energy and colour can be far off if the moments are false. Its magnetic order, with its orbitals, has less symmetry than the structure, and so adds to any difference between polarisations. Domains, or warmth, would average that part out.", "The lowest plasmon is taken as the first energy at which ε₁ rises through zero with an ε₂ under 2, or under 5 if that zero is sharp. The strongest peak of energy loss can lie far higher. Over 8 eV ε₁ often grazes zero, so the plasmon can be many eV wide, and another zero could have counted. Its energy hasn't been tested against measurement."], "caution": "The crystal's structure or ground state is in some doubt; see the notes after the results.", "values": {"unscreened_plasma_energy_of_free_electrons_eV": 2.51, "polarisation_of_plasmon_and_onset": "along c", "lowest_plasmon_eV": 14.62, "interband_onset_eV": null, "reflectance_percent": {"450 nm": 54, "550 nm": 55, "633 nm": 57, "650 nm": 58}, "permittivity_at_633_nm": {"ε1": -1.7, "ε2": 22}, "dip_in_reflectance": {"wavelength_nm": 410, "reflectance_percent": 51}, "interband_ε2": {"0.5 eV": 42, "0.75 eV": 53, "1 eV": 48, "1.25 eV": 43, "1.5 eV": 34, "2 eV": 21, "3 eV": 15, "5 eV": 5.4}, "plasmonic_quality_−ε1/ε2_at_633_nm": 0.08, "colour_CIELAB": {"L*": 79, "a*": -1, "b*": 2, "C*": 2}, "sunlight_absorbed_by_an_opaque_piece_percent": 40, "daylight_through_a_10_nm_film_percent": 21, "width_of_hyperbolic_range_eV": null, "absorption_of_a_small_sphere_in_water_um2_per_um3": {"400 to 700 nm": 14, "700 to 1350 nm": 3.8}, "mean_interband_ε2_from_800_to_2500_nm": 45}, "structure": {"cell": {"a": 5.105, "c": 4.766}, "sites": [["Ti", "2c", "1/3", "2/3", 0], ["Ti", "3g", 0.3293, 0, 0.5], ["In", "1a", 0, 0, 0]], "relaxed_in": "r²SCAN", "starting_structure": "a calculated one from the Open Quantum Materials Database"}, "ground_state": {"method": "r²SCAN", "program": "dft", "energy_above_hull_meV_per_atom": 53, "magnetic_order": "ferrimagnetic", "kind_of_order_is_decided_in_this_method": false}, "notes_on_the_results": {"notes": ["The free electrons' plasma energy is 2.51 eV (2.3 across c and 2.9 along c). The plasmon is given for light polarised along c, where the crystal conducts best. That polarisation's ε₁ first rises through zero at 0.33 eV, but with an ε₂ of 56 that is too damped to count as a plasmon. The lowest zero that is sharp, or has little loss, is the plasmon at 14.62 eV.", "Up to 8 eV, the mean ε₂ of the transitions between bands has a local peak of 53 at 0.8 eV. For light polarised along c, the ε₂ of the transitions between bands is already over 1 at 0.3 eV, the lowest energy that is looked at, so no onset is given. A clear window, in which it stays under 1 just above the plasmon, is looked for only where the plasmon lies under 5 eV.", "At 633 nm, by axis, ε is 0.33 + 22i across c and −5.7 + 20i along c. Depending on the polarisation, it reflects 55% across c and 60% along c, a contrast of 5 points.", "The absorption of a small sphere of it in water has no strong, clear peak between 0.5 and 5 eV, but rises to 99 μm² per μm³ by 5 eV. The sphere's plasmon needs ε₁ near −3.5 and a small ε₂.", "From 1.94 eV to 2.28 eV, ε₁ is negative for one polarisation and positive for another, and that is the widest of several such stretches. But to count as hyperbolic it has to be larger in size than ε₂ in both, and no such range is 0.05 eV wide. Within that stretch it comes nearest at 2.08 eV, where ε is 0.93 + 23i across c and −2.8 + 18i along c.", "The order of its spins splits polarisations that the structure makes alike, so its contrast between polarisations and any hyperbolic range may owe something to that order, and aren't given as values.", "The remaining notes are on the crystal's structure and ground state.", "Another structure of this formula, one from Alexandria in space group Cmmm, lies 46 meV per atom below the crystal.", "The magnetic order is undecided, since the lowest states are too close to rank with confidence. DFT often gives a metal weak moments that the real one lacks, so this one's may not be real."]}, "run_times": {"this_property": ["r²SCAN single point with independent-particle optics (6 atoms, 1,100 k-points, 97 bands, k·p interpolation between the k-points, spin-polarised): 64 s on 16 vCPUs (AMD EPYC)."]}}